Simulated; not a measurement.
{"formula": "YPtGa5", "space_group": "P4/mmm", "property": "optical response and colour of a metal", "method": {"name": "r²SCAN", "program": "dft", "known_error": "In our tests on 21 metals, its reflectance near 633 nm missed the measured one by 4 percentage points in the median, but by 19 to 28 in copper, TiN and AuAl₂, and in an earlier test by 38 in VN."}, "notes": ["The spectrum is that of independent particles, without local fields or spin–orbit coupling. The free electrons' damping isn't calculated, but taken as 0.1 eV. The transitions between bands are smeared by 0.1 eV, and their lifetimes, which would smooth peaks and dips, are left out.", "A reflectance is a flat surface's at normal incidence, and the colour is that of its mirror reflection in daylight. They and ε are means over polarisations. The film is free-standing and has that mean ε, and the sunlight is AM1.5G. The sphere is far smaller than the wavelength, and a value for a range is a mean over photon energy. The dip is the lowest clear local minimum from 390 to 750 nm, and its place is only rough.", "The lowest plasmon is taken as the first energy at which ε₁ rises through zero with an ε₂ under 2, or under 5 if that zero is sharp. The strongest peak of energy loss can lie far higher. Over 8 eV ε₁ often grazes zero, so the plasmon can be many eV wide, and another zero could have counted. Its energy hasn't been tested against measurement."], "values": {"unscreened_plasma_energy_of_free_electrons_eV": 6.07, "least_unscreened_plasma_energy_over_polarisations_eV": 4.5, "polarisation_of_plasmon_and_onset": "across c", "lowest_plasmon_eV": 14.19, "interband_onset_eV": null, "reflectance_percent": {"450 nm": 59, "550 nm": 60, "633 nm": 58, "650 nm": 58}, "permittivity_at_633_nm": {"ε1": -1.3, "ε2": 24}, "dip_in_reflectance": {"wavelength_nm": 400, "reflectance_percent": 55}, "interband_ε2": {"0.5 eV": 50, "0.75 eV": 32, "1 eV": 22, "1.25 eV": 21, "1.5 eV": 22, "2 eV": 23, "3 eV": 16, "5 eV": 9.3}, "plasmonic_quality_−ε1/ε2_at_633_nm": 0.06, "colour_CIELAB": {"L*": 81, "a*": -2, "b*": 1, "C*": 2}, "sunlight_absorbed_by_an_opaque_piece_percent": 36, "daylight_through_a_10_nm_film_percent": 18, "width_of_hyperbolic_range_eV": 0.0, "absorption_of_a_small_sphere_in_water_um2_per_um3": {"400 to 700 nm": 13, "700 to 1350 nm": 5.3}, "mean_interband_ε2_from_800_to_2500_nm": 27}, "structure": {"cell": {"a": 4.348, "c": 6.816}, "sites": [["Y", "1a", 0, 0, 0], ["Pt", "1b", 0, 0, 0.5], ["Ga", "1c", 0.5, 0.5, 0], ["Ga", "4i", 0, 0.5, 0.2976]], "relaxed_in": "r²SCAN", "starting_structure": "a calculated one from the Alexandria database"}, "ground_state": {"method": "r²SCAN", "program": "dft", "energy_above_hull_meV_per_atom": 25, "magnetic_order": "none"}, "notes_on_the_results": {"notes": ["The free electrons' plasma energy is 6.07 eV (6.7 across c and 4.5 along c). The plasmon is given for light polarised across c, where the crystal conducts best. With the transitions between bands, the lowest plasmon lies at 14.19 eV, where that polarisation's ε₁ rises through zero and ε₂, with the free electrons' part, is 0.47.", "For light polarised across c, the ε₂ of the transitions between bands is already over 1 at 0.3 eV, the lowest energy that is looked at, so no onset is given. A clear window, in which it stays under 1 just above the plasmon, is looked for only where the plasmon lies under 5 eV.", "At 633 nm, by axis, ε is −5.2 + 24i across c and 6.5 + 25i along c. Depending on the polarisation, it reflects 61% across c and 53% along c, a contrast of 7 points by the unrounded values.", "The absorption of a small sphere of it in water has no strong, clear peak between 0.5 and 5 eV, but rises to 60 μm² per μm³ by 5 eV. The sphere's plasmon needs ε₁ near −3.5 and a small ε₂.", "From 1.16 eV to 2.40 eV, ε₁ is negative for one polarisation and positive for another. But to count as hyperbolic it has to be larger in size than ε₂ in both, and no such range is 0.05 eV wide. Within that stretch it comes nearest at 2.12 eV, where ε is −6.0 + 21i across c and 8.3 + 28i along c."]}, "run_times": {"this_property": ["r²SCAN single point with independent-particle optics (7 atoms, 490 k-points, 49 empty bands): 14 min on 4 vCPUs (AMD EPYC)."]}}